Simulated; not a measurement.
{"formula": "ScP3O9", "space_group": "Cc", "property": "shifts of the vibrations at Γ with pressure", "method": {"name": "harmonic modes at Γ, from force constants by perturbation theory in r²SCAN, in cells with 2% less and more volume, with the shape and atoms relaxed", "program": "The DFT code, with our own scripts for the modes and their slopes", "known_error": "In our tests on 14 insulators without moments, half of 62 measured slopes, all under 10 cm⁻¹ per GPa, were met within 0.4, and nine in ten within 1.1."}, "notes": ["A Grüneisen parameter is −d ln ν/d ln V, and a slope is that times the frequency over the bulk modulus, both at zero pressure and 0 K.", "In our tests, two codes' Grüneisen parameters differed by up to 0.15 for lines above 170 cm⁻¹, and mostly by up to 0.4 for those from 90 to 150, and none under 90 was compared. For a line near 90 cm⁻¹ that pressure softens fast, they were −5.9 and −4.4.", "Polar modes are taken at their transverse frequencies.", "The cell's angles change too, so the axes' changes needn't add up to the volume's.", "The remaining notes are on the crystal's structure and ground state.", "The gap in r²SCAN is typically 20 to 30% too narrow, by our tests."], "caution": "The crystal's structure or ground state is in some doubt; see the notes after the results.", "values": {"highest_mode_slope_cm-1_per_GPa": 3.8, "highest_mode_gruneisen_parameter": 0.13, "least_gruneisen_parameter_of_modes_from_50_cm-1": null, "modes": [{"frequency_cm-1": 76, "symmetry": "A″", "allowed_in": "Raman and infrared", "gruneisen_parameter": 2.0, "slope_cm-1_per_GPa": 3.4, "kinetic_energy_and_motion": "O 83%"}, {"frequency_cm-1": 94, "symmetry": "A″", "allowed_in": "Raman and infrared", "gruneisen_parameter": null, "slope_cm-1_per_GPa": null, "kinetic_energy_and_motion": "O 75%, P 21%"}, {"frequency_cm-1": 97, "symmetry": "A′", "allowed_in": "Raman and infrared", "gruneisen_parameter": 1.6, "slope_cm-1_per_GPa": 3.4, "kinetic_energy_and_motion": "O 78%, P 16%"}, {"frequency_cm-1": 113, "symmetry": "A′", "allowed_in": "Raman and infrared", "gruneisen_parameter": 3.1, "slope_cm-1_per_GPa": 7.8, "kinetic_energy_and_motion": "O 85%"}, {"frequency_cm-1": 114, "symmetry": "A″", "allowed_in": "Raman and infrared", "gruneisen_parameter": 0.6, "slope_cm-1_per_GPa": 1.5, "kinetic_energy_and_motion": "O 61%, P 30%"}, {"frequency_cm-1": 116, "symmetry": "A′", "allowed_in": "Raman and infrared", "gruneisen_parameter": -0.2, "slope_cm-1_per_GPa": -0.4, "kinetic_energy_and_motion": "O 86%"}, {"frequency_cm-1": 127, "symmetry": "A″", "allowed_in": "Raman and infrared", "gruneisen_parameter": 0.0, "slope_cm-1_per_GPa": -0.1, "kinetic_energy_and_motion": "O 83%, P 15%"}, {"frequency_cm-1": 134, "symmetry": "A′", "allowed_in": "Raman and infrared", "gruneisen_parameter": 0.8, "slope_cm-1_per_GPa": 2.4, "kinetic_energy_and_motion": "O 78%, P 16%"}, {"frequency_cm-1": 141, "symmetry": "A″", "allowed_in": "Raman and infrared", "gruneisen_parameter": 1.8, "slope_cm-1_per_GPa": 5.7, "kinetic_energy_and_motion": "O 89%"}, {"frequency_cm-1": 146, "symmetry": "A′", "allowed_in": "Raman and infrared", "gruneisen_parameter": 1.8, "slope_cm-1_per_GPa": 5.9, "kinetic_energy_and_motion": "O 78%, P 17%"}, {"frequency_cm-1": 176, "symmetry": "A′", "allowed_in": "Raman and infrared", "gruneisen_parameter": 0.81, "slope_cm-1_per_GPa": 3.1, "kinetic_energy_and_motion": "O 80%"}, {"frequency_cm-1": 178, "symmetry": "A″", "allowed_in": "Raman and infrared", "gruneisen_parameter": 0.29, "slope_cm-1_per_GPa": 1.1, "kinetic_energy_and_motion": "O 47%, Sc 31%, P 22%"}, {"frequency_cm-1": 200, "symmetry": "A″", "allowed_in": "Raman and infrared", "gruneisen_parameter": 1.01, "slope_cm-1_per_GPa": 4.4, "kinetic_energy_and_motion": "O 84%"}, {"frequency_cm-1": 217, "symmetry": "A″", "allowed_in": "Raman and infrared", "gruneisen_parameter": 0.37, "slope_cm-1_per_GPa": 1.8, "kinetic_energy_and_motion": "O 79%"}, {"frequency_cm-1": 221, "symmetry": "A′", "allowed_in": "Raman and infrared", "gruneisen_parameter": 0.74, "slope_cm-1_per_GPa": 3.6, "kinetic_energy_and_motion": "Sc 52%, O 38%"}, {"frequency_cm-1": 226, "symmetry": "A″", "allowed_in": "Raman and infrared", "gruneisen_parameter": 1.05, "slope_cm-1_per_GPa": 5.2, "kinetic_energy_and_motion": "O 78%, P 18%"}, {"frequency_cm-1": 228, "symmetry": "A′", "allowed_in": "Raman and infrared", "gruneisen_parameter": 0.6, "slope_cm-1_per_GPa": 3.0, "kinetic_energy_and_motion": "O 76%"}, {"frequency_cm-1": 236, "symmetry": "A″", "allowed_in": "Raman and infrared", "gruneisen_parameter": 0.77, "slope_cm-1_per_GPa": 4.0, "kinetic_energy_and_motion": "O 58%, Sc 36%"}, {"frequency_cm-1": 261, "symmetry": "A′", "allowed_in": "Raman and infrared", "gruneisen_parameter": 1.16, "slope_cm-1_per_GPa": 6.6, "kinetic_energy_and_motion": "O 74%, P 17%"}, {"frequency_cm-1": 274, "symmetry": "A′", "allowed_in": "Raman and infrared", "gruneisen_parameter": 0.06, "slope_cm-1_per_GPa": 0.3, "kinetic_energy_and_motion": "O 93%"}, {"frequency_cm-1": 275, "symmetry": "A″", "allowed_in": "Raman and infrared", "gruneisen_parameter": 0.14, "slope_cm-1_per_GPa": 0.9, "kinetic_energy_and_motion": "O 78%, Sc 16%"}, {"frequency_cm-1": 285, "symmetry": "A′", "allowed_in": "Raman and infrared", "gruneisen_parameter": 1.08, "slope_cm-1_per_GPa": 6.8, "kinetic_energy_and_motion": "Sc 58%, O 35%"}, {"frequency_cm-1": 298, "symmetry": "A″", "allowed_in": "Raman and infrared", "gruneisen_parameter": 0.02, "slope_cm-1_per_GPa": 0.1, "kinetic_energy_and_motion": "O 85%"}, {"frequency_cm-1": 302, "symmetry": "A″", "allowed_in": "Raman and infrared", "gruneisen_parameter": 1.4, "slope_cm-1_per_GPa": 9.3, "kinetic_energy_and_motion": "Sc 57%, O 38%"}, {"frequency_cm-1": 306, "symmetry": "A′", "allowed_in": "Raman and infrared", "gruneisen_parameter": 0.35, "slope_cm-1_per_GPa": 2.3, "kinetic_energy_and_motion": "O 69%, P 19%"}, {"frequency_cm-1": 316, "symmetry": "A′", "allowed_in": "Raman and infrared", "gruneisen_parameter": 0.56, "slope_cm-1_per_GPa": 3.9, "kinetic_energy_and_motion": "O 47%, Sc 46%"}, {"frequency_cm-1": 318, "symmetry": "A″", "allowed_in": "Raman and infrared", "gruneisen_parameter": 0.57, "slope_cm-1_per_GPa": 4.0, "kinetic_energy_and_motion": "O 46%, Sc 41%"}, {"frequency_cm-1": 338, "symmetry": "A″", "allowed_in": "Raman and infrared", "gruneisen_parameter": 0.95, "slope_cm-1_per_GPa": 7.0, "kinetic_energy_and_motion": "O 81%"}, {"frequency_cm-1": 340, "symmetry": "A′", "allowed_in": "Raman and infrared", "gruneisen_parameter": 0.52, "slope_cm-1_per_GPa": 3.9, "kinetic_energy_and_motion": "O 86%"}, {"frequency_cm-1": 358, "symmetry": "A″", "allowed_in": "Raman and infrared", "gruneisen_parameter": 0.37, "slope_cm-1_per_GPa": 2.9, "kinetic_energy_and_motion": "O 88%"}, {"frequency_cm-1": 364, "symmetry": "A′", "allowed_in": "Raman and infrared", "gruneisen_parameter": 0.63, "slope_cm-1_per_GPa": 5.0, "kinetic_energy_and_motion": "O 89%"}, {"frequency_cm-1": 365, "symmetry": "A″", "allowed_in": "Raman and infrared", "gruneisen_parameter": 0.77, "slope_cm-1_per_GPa": 6.1, "kinetic_energy_and_motion": "O 81%"}, {"frequency_cm-1": 379, "symmetry": "A′", "allowed_in": "Raman and infrared", "gruneisen_parameter": 0.52, "slope_cm-1_per_GPa": 4.3, "kinetic_energy_and_motion": "O 83%"}, {"frequency_cm-1": 394, "symmetry": "A″", "allowed_in": "Raman and infrared", "gruneisen_parameter": 0.4, "slope_cm-1_per_GPa": 3.5, "kinetic_energy_and_motion": "O 88%"}, {"frequency_cm-1": 395, "symmetry": "A′", "allowed_in": "Raman and infrared", "gruneisen_parameter": 0.76, "slope_cm-1_per_GPa": 6.6, "kinetic_energy_and_motion": "O 87%"}, {"frequency_cm-1": 409, "symmetry": "A′", "allowed_in": "Raman and infrared", "gruneisen_parameter": 0.44, "slope_cm-1_per_GPa": 4.0, "kinetic_energy_and_motion": "O 87%"}, {"frequency_cm-1": 427, "symmetry": "A′", "allowed_in": "Raman and infrared", "gruneisen_parameter": 0.62, "slope_cm-1_per_GPa": 5.8, "kinetic_energy_and_motion": "O 91%"}, {"frequency_cm-1": 437, "symmetry": "A″", "allowed_in": "Raman and infrared", "gruneisen_parameter": 0.37, "slope_cm-1_per_GPa": 3.5, "kinetic_energy_and_motion": "O 90%"}, {"frequency_cm-1": 454, "symmetry": "A″", "allowed_in": "Raman and infrared", "gruneisen_parameter": 0.94, "slope_cm-1_per_GPa": 9.4, "kinetic_energy_and_motion": "O 91%"}, {"frequency_cm-1": 470, "symmetry": "A′", "allowed_in": "Raman and infrared", "gruneisen_parameter": 0.41, "slope_cm-1_per_GPa": 4.3, "kinetic_energy_and_motion": "O 63%, P 36%"}, {"frequency_cm-1": 476, "symmetry": "A″", "allowed_in": "Raman and infrared", "gruneisen_parameter": 0.32, "slope_cm-1_per_GPa": 3.4, "kinetic_energy_and_motion": "O 58%, P 40%"}, {"frequency_cm-1": 495, "symmetry": "A′", "allowed_in": "Raman and infrared", "gruneisen_parameter": 0.41, "slope_cm-1_per_GPa": 4.4, "kinetic_energy_and_motion": "O 69%, P 31%"}, {"frequency_cm-1": 504, "symmetry": "A″", "allowed_in": "Raman and infrared", "gruneisen_parameter": 0.3, "slope_cm-1_per_GPa": 3.4, "kinetic_energy_and_motion": "O 58%, P 37%"}, {"frequency_cm-1": 515, "symmetry": "A″", "allowed_in": "Raman and infrared", "gruneisen_parameter": 0.43, "slope_cm-1_per_GPa": 4.9, "kinetic_energy_and_motion": "O 66%, P 29%"}, {"frequency_cm-1": 530, "symmetry": "A′", "allowed_in": "Raman and infrared", "gruneisen_parameter": 0.34, "slope_cm-1_per_GPa": 4.0, "kinetic_energy_and_motion": "O 64%, P 28%"}, {"frequency_cm-1": 540, "symmetry": "A″", "allowed_in": "Raman and infrared", "gruneisen_parameter": 0.26, "slope_cm-1_per_GPa": 3.0, "kinetic_energy_and_motion": "O 62%, P 34%"}, {"frequency_cm-1": 542, "symmetry": "A′", "allowed_in": "Raman and infrared", "gruneisen_parameter": 0.26, "slope_cm-1_per_GPa": 3.1, "kinetic_energy_and_motion": "O 60%, P 33%"}, {"frequency_cm-1": 557, "symmetry": "A′", "allowed_in": "Raman and infrared", "gruneisen_parameter": 0.4, "slope_cm-1_per_GPa": 4.9, "kinetic_energy_and_motion": "O 64%, P 29%"}, {"frequency_cm-1": 564, "symmetry": "A″", "allowed_in": "Raman and infrared", "gruneisen_parameter": 0.28, "slope_cm-1_per_GPa": 3.5, "kinetic_energy_and_motion": "O 59%, P 33%"}, {"frequency_cm-1": 589, "symmetry": "A′", "allowed_in": "Raman and infrared", "gruneisen_parameter": 0.52, "slope_cm-1_per_GPa": 6.8, "kinetic_energy_and_motion": "O 73%, P 24%"}, {"frequency_cm-1": 594, "symmetry": "A″", "allowed_in": "Raman and infrared", "gruneisen_parameter": 0.58, "slope_cm-1_per_GPa": 7.6, "kinetic_energy_and_motion": "O 74%, P 20%"}, {"frequency_cm-1": 664, "symmetry": "A′", "allowed_in": "Raman and infrared", "gruneisen_parameter": 0.35, "slope_cm-1_per_GPa": 5.1, "kinetic_energy_and_motion": "P 52%, O 48%"}, {"frequency_cm-1": 698, "symmetry": "A″", "allowed_in": "Raman and infrared", "gruneisen_parameter": 0.46, "slope_cm-1_per_GPa": 7.1, "kinetic_energy_and_motion": "P 52%, O 45%"}, {"frequency_cm-1": 708, "symmetry": "A″", "allowed_in": "Raman and infrared", "gruneisen_parameter": 0.33, "slope_cm-1_per_GPa": 5.2, "kinetic_energy_and_motion": "P 52%, O 48%"}, {"frequency_cm-1": 736, "symmetry": "A′", "allowed_in": "Raman and infrared", "gruneisen_parameter": 0.35, "slope_cm-1_per_GPa": 5.7, "kinetic_energy_and_motion": "P 75%, O 25%"}, {"frequency_cm-1": 757, "symmetry": "A′", "allowed_in": "Raman and infrared", "gruneisen_parameter": 0.44, "slope_cm-1_per_GPa": 7.3, "kinetic_energy_and_motion": "P 65%, O 35%"}, {"frequency_cm-1": 784, "symmetry": "A″", "allowed_in": "Raman and infrared", "gruneisen_parameter": 0.37, "slope_cm-1_per_GPa": 6.3, "kinetic_energy_and_motion": "P 79%, O 21%"}, {"frequency_cm-1": 952, "symmetry": "A′", "allowed_in": "Raman and infrared", "gruneisen_parameter": 0.15, "slope_cm-1_per_GPa": 3.1, "kinetic_energy_and_motion": "O 87%; stretches P–O"}, {"frequency_cm-1": 998, "symmetry": "A″", "allowed_in": "Raman and infrared", "gruneisen_parameter": 0.09, "slope_cm-1_per_GPa": 2.1, "kinetic_energy_and_motion": "O 82%, P 18%; stretches P–O"}, {"frequency_cm-1": 1014, "symmetry": "A″", "allowed_in": "Raman and infrared", "gruneisen_parameter": 0.07, "slope_cm-1_per_GPa": 1.6, "kinetic_energy_and_motion": "O 78%, P 21%; stretches P–O"}, {"frequency_cm-1": 1050, "symmetry": "A′", "allowed_in": "Raman and infrared", "gruneisen_parameter": 0.13, "slope_cm-1_per_GPa": 3.0, "kinetic_energy_and_motion": "O 73%, P 27%; stretches P–O"}, {"frequency_cm-1": 1080, "symmetry": "A″", "allowed_in": "Raman and infrared", "gruneisen_parameter": 0.2, "slope_cm-1_per_GPa": 4.7, "kinetic_energy_and_motion": "O 77%, P 23%; stretches P–O"}, {"frequency_cm-1": 1082, "symmetry": "A′", "allowed_in": "Raman and infrared", "gruneisen_parameter": 0.1, "slope_cm-1_per_GPa": 2.5, "kinetic_energy_and_motion": "O 70%, P 30%; stretches P–O"}, {"frequency_cm-1": 1124, "symmetry": "A′", "allowed_in": "Raman and infrared", "gruneisen_parameter": 0.07, "slope_cm-1_per_GPa": 1.7, "kinetic_energy_and_motion": "O 89%; stretches P–O"}, {"frequency_cm-1": 1134, "symmetry": "A″", "allowed_in": "Raman and infrared", "gruneisen_parameter": -0.18, "slope_cm-1_per_GPa": -4.4, "kinetic_energy_and_motion": "O 90%; stretches P–O"}, {"frequency_cm-1": 1138, "symmetry": "A′", "allowed_in": "Raman and infrared", "gruneisen_parameter": -0.15, "slope_cm-1_per_GPa": -3.7, "kinetic_energy_and_motion": "O 93%; stretches P–O"}, {"frequency_cm-1": 1166, "symmetry": "A″", "allowed_in": "Raman and infrared", "gruneisen_parameter": 0.13, "slope_cm-1_per_GPa": 3.4, "kinetic_energy_and_motion": "O 77%, P 23%; stretches P–O"}, {"frequency_cm-1": 1172, "symmetry": "A″", "allowed_in": "Raman and infrared", "gruneisen_parameter": 0.04, "slope_cm-1_per_GPa": 1.0, "kinetic_energy_and_motion": "O 77%, P 23%; stretches P–O"}, {"frequency_cm-1": 1205, "symmetry": "A′", "allowed_in": "Raman and infrared", "gruneisen_parameter": 0.11, "slope_cm-1_per_GPa": 3.0, "kinetic_energy_and_motion": "O 71%, P 29%; stretches P–O"}, {"frequency_cm-1": 1213, "symmetry": "A′", "allowed_in": "Raman and infrared", "gruneisen_parameter": 0.2, "slope_cm-1_per_GPa": 5.4, "kinetic_energy_and_motion": "O 57%, P 43%; stretches P–O"}, {"frequency_cm-1": 1223, "symmetry": "A′", "allowed_in": "Raman and infrared", "gruneisen_parameter": 0.18, "slope_cm-1_per_GPa": 4.7, "kinetic_energy_and_motion": "O 58%, P 42%; stretches P–O"}, {"frequency_cm-1": 1224, "symmetry": "A″", "allowed_in": "Raman and infrared", "gruneisen_parameter": 0.28, "slope_cm-1_per_GPa": 7.6, "kinetic_energy_and_motion": "O 58%, P 42%; stretches P–O"}, {"frequency_cm-1": 1231, "symmetry": "A″", "allowed_in": "Raman and infrared", "gruneisen_parameter": 0.22, "slope_cm-1_per_GPa": 5.8, "kinetic_energy_and_motion": "O 55%, P 45%; stretches P–O"}, {"frequency_cm-1": 1240, "symmetry": "A′", "allowed_in": "Raman and infrared", "gruneisen_parameter": 0.26, "slope_cm-1_per_GPa": 7.2, "kinetic_energy_and_motion": "O 58%, P 42%; stretches P–O"}, {"frequency_cm-1": 1335, "symmetry": "A″", "allowed_in": "Raman and infrared", "gruneisen_parameter": 0.13, "slope_cm-1_per_GPa": 3.8, "kinetic_energy_and_motion": "O 59%, P 41%; stretches P–O"}], "bulk_modulus_GPa": 46, "percent_change_of_axes_for_1_percent_of_volume": {"a": 0.31, "b": 0.24, "c": 0.3}}, "structure": {"cell": {"a": 13.619, "b": 6.569, "c": 9.718, "beta": 127.13}, "sites": [["Sc", "4a", 0, 0.2358, 0], ["P", "4a", 0.1439, 0.1044, 0.829], ["P", "4a", 0.2417, 0.4329, 0.7285], ["P", "4a", 0.3543, 0.0851, 0.6691], ["O", "4a", 0.0397, 0.1228, 0.8393], ["O", "4a", 0.1285, 0.0444, 0.2018], ["O", "4a", 0.1536, 0.4182, 0.0952], ["O", "4a", 0.1709, 0.323, 0.7908], ["O", "4a", 0.2599, 0.2615, 0.6295], ["O", "4a", 0.2692, 0.067, 0.0145], ["O", "4a", 0.3621, 0.4905, 0.3824], ["O", "4a", 0.3974, 0.0217, 0.3318], ["O", "4a", 0.4488, 0.1678, 0.653]], "relaxed_in": "r²SCAN", "starting_structure": "a calculated one from the Materials Cloud three-dimensional crystals database, as copied in the data set Massive Atomic Diversity"}, "ground_state": {"method": "r²SCAN", "program": "dft", "energy_above_hull_meV_per_atom": 8, "magnetic_order": "none"}, "notes_on_the_results": {"notes": ["The line at 94 cm⁻¹ moves too unevenly on the two sides to have a single slope. Squeezing and stretching give Grüneisen parameters of 2.38 and 0.79. Any other figure for such a line is the mean of the two sides', and counts as no value.", "A separate calculation of its harmonic spectrum, by frozen waves, found no imaginary mode at its own wavevectors.", "The remaining notes are on the crystal's structure and ground state.", "The crystal lies 8 meV per atom above another structure of this formula, one from the Materials Project in space group I-43d."]}, "run_times": {"this_property": ["r²SCAN relaxation in a fixed cell, 7 runs (26 atoms, 120 k-points): from 34 s (5 steps) to 70 s (4 steps) on 16 vCPUs, summing to 5.3 min.", "r²SCAN DFPT Γ-point phonons with their ground state, 3 runs (26 atoms, 36 k-points): 74 s to 2.7 min each on 16 vCPUs (Intel Xeon), summing to 5.5 min.", "Together these used 2.9 vCPU-hours."]}}